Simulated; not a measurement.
{"formula": "Cd2Sn2SbAs3", "space_group": "C2", "property": "quasiparticle band gap", "method": {"name": "G₀W₀ from HSE06 with the DFT code's correction for the incomplete basis, without phonons or spin–orbit coupling", "program": "The DFT code, with the basis correction from", "known_error": "In our tests on 2 compounds of Cd, G₀W₀ from HSE06 with the basis correction and the self-energy's diagonal alone missed 2 measured band gaps by 0.3 eV on average (by 42% in the median) and by 0.6 at worst, and was always too wide. Spin–orbit coupling was included in 1 of those tests. So narrow a gap in HSE06 may give a larger error. In our tests on six crystals whose gaps in r²SCAN are too narrow to start from, with an extrapolated basis, G₀W₀ from HSE06 without spin–orbit coupling was 0.1 to 0.5 eV wider than the measured gap."}, "notes": ["Spin–orbit coupling on Sb and Sn can narrow the gap by tenths of an eV or more where their p or d states form a band edge, above all a degenerate one."], "caution": "Some of these results are doubtful; see the notes after them.", "values": {"band_gap_eV": 0.22, "gap_type": "direct", "valence_top_at": "Γ", "conduction_bottom_at": "Γ", "least_direct_gap_eV": 0.22, "numerical_error_eV": 0.25, "quasiparticle_weight_at_valence_top": 0.74, "quasiparticle_weight_at_conduction_bottom": 0.76, "gap_between_the_same_states_in_HSE06_eV": 0.19, "gap_between_the_same_states_with_bare_exchange_eV": 4.4, "band_gap_with_spin_orbit_eV": null}, "structure": {"cell": {"a": 13.642, "b": 6.202, "c": 6.239, "beta": 116.67}, "sites": [["Cd", "4c", 0.1316, 0, 0.8689], ["Sn", "4c", 0.1278, 0.4765, 0.3875], ["Sb", "2a", 0, 0.7406, 0], ["As", "2b", 0, 0.2362, 0.5], ["As", "4c", 0.2498, 0.7349, 0.7432]], "relaxed_in": "r²SCAN+rVV10", "starting_structure": "a calculated one from the Open Quantum Materials Database"}, "ground_state": {"method": "r²SCAN+rVV10", "program": "dft", "energy_above_hull_meV_per_atom": 11, "band_gap_eV": 0.0, "band_gap_with_spin_orbit_eV": 0.0, "magnetic_order": "none"}, "notes_on_the_results": {"notes": ["On 60 k-points, with the screening and the empty bands cut off at 100 eV, G₀W₀'s gap is an unconverged 0.25 eV between the final edge states. Extrapolating the mesh, from 27 and 60 points, changes that by +0.02 eV. The DFT code's own correction for the incomplete basis, taken from two further runs on that finer mesh, one without it and one with it and with the program's own choice of bands and screening cutoff, changes it by −0.04 eV. The numerical error is about ±0.25 eV, mostly from the basis. The basis's share of that error isn't measured for this crystal, but is taken as 40% of the correction, and at least 0.25 eV.", "A gap as narrow as HSE06's screens too strongly, and one step of GW from it is unreliable.", "The compact d levels of Cd converge very slowly with the basis in GW, so where they form a band edge, the gap rests on the DFT code's correction for that basis, and may be off by a few tenths of an eV. Its accuracy isn't established for Cd, where the error may be larger.", "The gap with spin–orbit coupling isn't given. The coupling's effect is taken from r²SCAN's band edges, and without a hybrid the crystal has hardly any gap.", "The numerical error is as large as the gap or larger, so whether this method leaves a gap is unsure.", "As is usual, this G₀W₀ takes only the self-energy's diagonal, and linearises the quasiparticle equation. The weights Z are from the runs without the basis correction.", "The DFT code gives the quasiparticle levels and their correction for the basis, and our own scripts extrapolate them in k-points and interpolate them onto a denser mesh of k-points.", "The remaining notes are on the crystal's structure and ground state.", "The ground state's bands, in r²SCAN+rVV10, touch or overlap only slightly, and that functional can close a real gap."]}, "run_times": {"this_property": ["G₀W₀@HSE06 quasiparticle energies with their ground state (8 atoms, 3×3×3 k-mesh, 600 bands, 100 eV screening cutoff): 83 s on 16 vCPUs (Intel Xeon).", "G₀W₀@HSE06 quasiparticle energies with their ground state (8 atoms, 60 k-points, 600 bands, 100 eV screening cutoff): 2.0 min on 60 vCPUs (Intel Xeon).", "r²SCAN+rVV10 single point with band energies (8 atoms, 200 k-points, bands at 27 k-points): 17 s on 16 vCPUs (Intel Xeon).", "G₀W₀@HSE06 quasiparticle energies without the basis correction, with their ground state (8 atoms, 60 k-points, 600 bands, 100 eV screening cutoff): 10 min on 4 vCPUs (Intel Xeon).", "G₀W₀@HSE06 quasiparticle energies with the basis correction, with their ground state (8 atoms, 60 k-points, 371 bands, 100 eV screening cutoff): 7.6 min on 4 vCPUs (Intel Xeon).", "r²SCAN single point, 2 runs (8 atoms): 6 s (36 k-points) and 32 s (384 k-points) on 4 vCPUs (AMD EPYC 9R45).", "r²SCAN single point with band energies, 4 runs (8 atoms, 200 k-points): from 17 s (bands at 7 k-points) to 73 s (bands at 261 k-points) on 4 vCPUs, summing to 2.7 min.", "Together these used 3.9 vCPU-hours."]}}